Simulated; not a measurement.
{"formula": "AgBiSeS", "space_group": "P6_3mc", "property": "piezoelectric response", "method": {"name": "r²SCAN+rVV10, from the Berry phases and stresses of strained cells, the Born charges and the vibrations at Γ, at 0 K, with the response to a field in r²SCAN", "program": "dft", "known_error": "In our tests of r²SCAN on three crystals like wurtzite, d₃₃ was 2 to 20% from the measured one, and a soft crystal's coefficients, or those whose electrons' and atoms' parts largely cancel, can be much further off."}, "notes": ["The values leave out spin–orbit coupling.", "The remaining notes are on the crystal's structure and ground state.", "r²SCAN+rVV10 puts Cu's and Ag's filled d levels too high, so such a compound's gap is typically 0.6 to 1.1 eV too narrow, and can close.", "With spin–orbit coupling a gap in r²SCAN+rVV10 is usually too narrow, so it needn't be nearer the real one than the gap without."], "caution": "Some of these results are doubtful; see the notes after them.", "structure": {"cell": {"a": 4.143, "c": 13.876}, "sites": [["Ag", "2a", 0, 0, 0], ["Bi", "2b", "1/3", "2/3", 0.2227], ["Se", "2b", "1/3", "2/3", 0.5909], ["S", "2a", 0, 0, 0.3233]], "relaxed_in": "r²SCAN+rVV10", "starting_structure": "a calculated one from the Alexandria database"}, "values": {"largest_longitudinal_e_C_per_m2": null, "largest_longitudinal_d_pC_per_N": null, "largest_shear_d_pC_per_N": null, "size_of_hydrostatic_d_pC_per_N": null, "largest_longitudinal_g_mV_m_per_N": null, "largest_thickness_coupling_k2_percent": null, "largest_shear_thickness_coupling_k2_percent": null, "largest_clamped_film_e31f_C_per_m2": null, "largest_harvesting_figure_GPa": null, "e_C_per_m2": null, "d_pC_per_N": null}, "ground_state": {"method": "r²SCAN+rVV10", "program": "dft", "energy_above_hull_meV_per_atom": 24, "magnetic_order": "none"}, "notes_on_the_results": {"notes": ["No reliable coefficients were found. The lowest vibration at Γ has a frequency of 4i cm⁻¹, which is within its error of zero, so the calculation can't tell whether the crystal would distort. That vibration's kinetic energy is 58% Bi and 28% Ag."]}, "run_times": {"this_property": ["r²SCAN+rVV10 finite-difference Γ-point phonons with their ground state (8 atoms, 192 k-points): 37 s on 16 vCPUs (AMD EPYC).", "r²SCAN DFPT permittivity and Born charges with their ground state (8 atoms, 192 k-points, 676-point k-mesh for the density and further k-points of its own for the field's response): 82 s on 16 vCPUs (AMD EPYC).", "Together these used 32 vCPU-minutes."]}}